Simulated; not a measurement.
{"formula": "FeRhSbO6", "space_group": "P-31c", "property": "magnetic moments under pressure", "method": {"name": "r²SCAN+U (U = 2.5 eV on Fe), from cells of slightly less and more volume with the shape and atoms relaxed, at 0 K", "program": "dft", "known_error": "In our tests of r²SCAN on three strongly magnetic metals, the net moment's fall with pressure was within 12% of the measured one in two of them, but three times too small in YFe₂, and in 29 crystals whose d ln m/d ln V was 1 or more, another meta-GGA found no magnetic order in half, and typically differed by a factor of two in the rest."}, "notes": ["The values leave out spin–orbit coupling.", "The remaining notes are on the crystal's structure and ground state.", "The magnetic orders were compared without spin–orbit coupling, which is strong on Rh, and can change which is lowest.", "r²SCAN+U can choose the wrong magnetic order, or give one to a crystal that really has none."], "caution": "The crystal's structure or ground state is in some doubt; see the notes after the results.", "structure": {"cell": {"a": 5.103, "c": 8.679}, "sites": [["Fe", "2b", 0, 0, 0], ["Rh", "2c", "1/3", "2/3", 0.25], ["Sb", "2d", "2/3", "1/3", 0.25], ["O", "12i", 0.0007, 0.3399, 0.1282]], "relaxed_in": "r²SCAN+U (U = 2.5 eV on Fe)", "starting_structure": "a calculated one from the Alexandria database"}, "values": {"log_moment_slope_with_log_volume": 0.1, "hydrostatic_bulk_modulus_GPa": 184}, "ground_state": {"method": "r²SCAN+U", "program": "dft", "energy_above_hull_meV_per_atom": 120, "magnetic_order": "ferrimagnetic", "kind_of_order_is_decided_in_this_method": false}, "notes_on_the_results": {"notes": ["With 2% less and more volume (steps of 0.02 in ln V), and the shape and atoms relaxed, in the same magnetic order, the pressure changes by +3.84 and −3.50 GPa, which is a bulk modulus of 184 GPa. Each 1% of volume changes a by 0.21% and c by 0.58%.", "The integral of the spin density's size, which is 0.62 μB per atom, changes by −0.21% when squeezed and by +0.19% when stretched, so d ln m/d ln V is 0.10. The net moment doesn't change.", "The remaining notes are on the crystal's structure and ground state.", "The magnetic order is undecided, since the lowest states are too close to rank with confidence.", "The Rh ions lie on a symmetry axis and, by a rough count from the net moment, may have their d level partly filled, and no run started from a Jahn–Teller distortion that alternates from ion to ion. So r²SCAN+U could have missed a gap that needs such a distortion, or an order of the orbitals or charges.", "The crystal comes out as a metal with its U, which suits insulators: a U favours moments, and an order of charges or orbitals that would open a gap can be missed."]}, "run_times": {"this_property": ["r²SCAN+U relaxation in a fixed cell, 5 runs (18 atoms, 600 k-points, spin-polarised): from 40 s (2 steps) to 64 s (4 steps) on 16 vCPUs (AMD EPYC), summing to 4.2 min."]}}